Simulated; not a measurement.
{"formula": "TaMnIrZn", "space_group": "I-4m2", "property": "electric field gradients and quadrupole couplings", "method": {"name": "r²SCAN", "program": "dft", "known_error": "These runs use the DFT code's usual PAW data, as the ground state did."}, "notes": ["The gradients are for atoms at rest. Vzz is the tensor's principal value of largest size. A coupling is the size of eQVzz/h, for the isotope's tabulated quadrupole moment Q (Stone, IAEA, INDC(NDS)-0833, 2021).", "Spin–orbit coupling is left out, which can move the gradients at and beside Ta and Ir. In our tests it moved some heavy elements' by next to nothing, and Bi's in Bi₂Se₃ by over half.", "The gradients are those of the magnetic state, whose order, uneven filling of the orbitals or slight distortion can give a site a gradient or an asymmetry that the structure's symmetry forbids. Where it makes a site's atoms differ, the largest is given. An NQR line leaves out the hyperfine field of that order, which would split it.", "The remaining notes are on the crystal's structure and ground state.", "r²SCAN can give a metal moments that are too large, or that the real one lacks, and can choose the wrong order."], "caution": "Some of these results are doubtful; see the notes after them.", "structure": {"cell": {"a": 4.46, "c": 5.967}, "sites": [["Ta", "2a", 0, 0, 0], ["Mn", "2c", 0, 0.5, 0.25], ["Ir", "2d", 0, 0.5, 0.75], ["Zn", "2b", 0, 0, 0.5]], "relaxed_in": "r²SCAN", "starting_structure": "a calculated one from the Open Quantum Materials Database"}, "values": {"sites": {"Ta": {"Vzz_1e21_V_per_m2": -2.77, "asymmetry": 0.35, "isotope": "181Ta", "quadrupole_coupling_size_MHz": 212, "highest_NQR_line_MHz": 44.9}, "Mn": {"Vzz_1e21_V_per_m2": -0.45, "asymmetry": 0.0, "isotope": "55Mn", "quadrupole_coupling_size_MHz": 3.56, "highest_NQR_line_MHz": 1.07}, "Ir": {"Vzz_1e21_V_per_m2": -0.26, "asymmetry": 0.0, "Vzz_axis": "along c (towards a neighbouring Mn)", "isotope": "191Ir", "quadrupole_coupling_size_MHz": 5.23, "highest_NQR_line_MHz": 2.61}, "Zn": {"Vzz_1e21_V_per_m2": -0.98, "asymmetry": 0.29, "isotope": "67Zn", "quadrupole_coupling_size_MHz": 2.88, "highest_NQR_line_MHz": 0.85}}}, "ground_state": {"method": "r²SCAN", "program": "dft", "energy_above_hull_meV_per_atom": 61, "magnetic_order": "antiferromagnetic"}, "notes_on_the_results": {"notes": ["By Löwdin's projections in the DFT code, Ir's d orbitals hold 8.06 electrons, and dxy + dx²−y² − (dxz + dyz)/2 − dz² is +0.02, with z along the axis of Vzz. These counts move charge from anions to cations, so they compare only between sites with like neighbours, and to about 0.03 electron. A positive imbalance makes Vzz more positive, but uneven p orbitals, which aren't counted, often outweigh it.", "The gradient at Ir is less sure than the known error says.", "At Ta, Mn and Zn, a coarser mesh of k-points may change the gradient by up to a quarter, or by 0.04 × 10²¹ V/m² where it is small.", "The remaining notes are on the crystal's structure and ground state.", "The crystal's relaxation began in space group F-43m with 4 atoms in the primitive cell, and didn't keep that symmetry."]}, "run_times": {"this_property": ["r²SCAN single point with electric field gradients (16 atoms, 800 k-points, spin-polarised): 3.1 min on 16 vCPUs (Intel Xeon).", "r²SCAN single point with electric field gradients on a coarser k-mesh as a check (16 atoms, 432 k-points, spin-polarised): 8.0 min on 4 vCPUs (Intel Xeon).", "r²SCAN single point (16 atoms, 1,024 k-points, spin-polarised): 89 s on 16 vCPUs (Intel Xeon).", "Together these used 1.8 vCPU-hours."]}}